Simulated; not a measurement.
{"formula": "Sc3SeBr4Cl3", "space_group": "P3m1", "property": "Bader charges", "method": {"name": "r²SCAN+rVV10, with Bader's analysis of the density", "program": "our DFT code", "known_error": "In our tests on over 100 crystals, our DFT code's and VASP's mean charges of an element differed by 0.01 e in the median, and by about 0.3 e at most, in perchlorates, where our DFT code's match a calculation with all the electrons."}, "notes": ["A Bader charge is not an oxidation state: in a salt it's usually smaller, and in an alloy it also counts how the atoms share the space.", "Our own script averages the atoms' charges, and gives any maximum of the density on a bond between two like atoms of a non-metal or metalloid to those atoms.", "The remaining notes are on the crystal's structure and ground state.", "The gap of a halide in r²SCAN+rVV10 is typically 25 to 35% too narrow, by our tests."], "values": {"mean_charges_e": {"Sc": 1.91, "Se": -1.03, "Br": -0.66, "Cl": -0.69}, "mean_basin_volumes_Å3": {"Sc": 10.2, "Se": 34.5, "Br": 35.3, "Cl": 31.5}}, "structure": {"cell": {"a": 7.559, "c": 6.11}, "sites": [["Sc", "3d", 0.1588, 0.8412, 0], ["Se", "1a", 0, 0, 0.2544], ["Br", "1b", "1/3", "2/3", 0.7396], ["Br", "3d", 0.4984, 0.5016, 0.2351], ["Cl", "3d", 0.8432, 0.1568, 0.7685]], "relaxed_in": "r²SCAN+rVV10", "starting_structure": "a calculated one from the Open Quantum Materials Database"}, "ground_state": {"method": "r²SCAN+rVV10", "program": "our DFT code", "energy_above_hull_meV_per_atom": 26, "magnetic_order": "none"}, "run_times": {"this_property": ["Our DFT code, r²SCAN+rVV10 single point with Bader charges (11 atoms, 150 k-points): 45 s on 4 vCPUs (Intel Xeon)."]}}